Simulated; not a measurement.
{"formula": "ErFe4Al8", "space_group": "I4/mmm", "property": "relaxed structure and formation energy", "method": {"name": "r²SCAN", "program": "our DFT code", "known_error": "On magnetic metals in our tests, it missed measured formation enthalpies by 0.08 eV per atom and volumes by 2% on average. Its competing phases and elements may have used one too. Put on one zero, their energies agreed within 0.13 meV per atom in nine of ten, but about one magnetic run in fifty ended in another state."}, "notes": ["A learned potential took the relaxation's first steps, and DFT finished it. No distortion of lower symmetry was looked for, except any that an order of spins or orbitals brings, so the crystal may be unstable against one.", "The hull is built from a list of measured and predicted phases of these elements, in the same method. Most of those were relaxed by a learned potential and then loosely by DFT, which in a few left the potential's cell as it was.", "The states at the Fermi level are averaged over about 0.1 eV.", "A label such as Al1 counts that element's sites, in the structure's order.", "Our list of phases has no other structure of this formula, so none was compared.", "Er is calculated as trivalent, with its 4f electrons held in the core, so their moment and levels are left out. Its PAW file is pslibrary's, regenerated with an added f projector that was set by agreement with VASP.", "Holding 4f in the core leaves false steps in formation energy from one lanthanide to the next. The energy above the hull mostly cancels these steps. r²SCAN puts the magnetic metals Cr, Fe and Co too low in energy beside many of their compounds, so one that has been made can seem unstable, most of all where that element is among its competing phases. In our tests, the formation energies of CoSb, Co₂P, Zr₂Co, HfCo₂, FeGe, FeSi and Cr₃Si lay about 0.1 to 0.2 eV per atom above measured ones, but those of Pt's alloys with Cr or Fe (CrPt₃, FePt, FePt₃ and Fe₃Pt) lay about as far below. A frozen 4f shell overstates the lanthanides' contraction. In our r²SCAN tests against measured cells, insulators' volumes were typically 2% too large with Pr or Nd and 1 to 2% too small with Dy to Tm, against 0.5% too large with Y, La or Lu.", "r²SCAN can give a metal moments that are too large, or that the real one lacks, and can choose the wrong order."], "values": {"formation_energy_eV_per_atom": -0.383, "energy_above_hull_meV_per_atom": 0, "band_gap_eV": 0.0, "states_at_fermi_level_per_eV_per_atom": 0.46, "unenhanced_sommerfeld_coefficient_mJ_per_K2_per_mol_of_atoms": 1.09, "density_g_per_cm3": 5.35, "volume_Å3_per_atom": 14.48, "magnetic_order_without_4f_moments": "ferromagnetic", "kind_of_order_is_decided_in_this_method": true, "net_moment_without_4f_moments_μB_per_formula_unit": 6.97, "dimensions_of_bonding": 3, "is_polar": false, "nearest_neighbours_Å": {"Fe–Fe": 2.5, "Fe–Al": 2.52, "Er–Al": 2.96}, "neighbours": {"Er": "12 Al (4 at 2.96 and 8 at 3.15 Å) and 8 Fe at 3.31 Å", "Fe": "2 Fe at 2.50 Å, 8 Al (4 at 2.52 and 4 at 2.63 Å) and 2 Er at 3.31 Å [icosahedron]", "Al1": "4 Fe at 2.63 Å, 9 Al (5 at 2.70 to 2.79 and 4 at 3.17 Å) and 1 Er at 2.96 Å", "Al2": "4 Fe at 2.52 Å, 6 Al (2 at 2.70, 2 at 2.72 and 2 at 2.79 Å) and 2 Er at 3.15 Å [distorted icosahedron]"}, "lowest_mixture_of_other_formulas": [{"formula": "ErFe3Al9", "space_group": "C2/m", "share_of_atoms": 0.5, "formation_energy_eV_per_atom": -0.346, "structure_is_by_analogy": true}, {"formula": "ErFe5Al7", "space_group": "Imm2", "share_of_atoms": 0.5, "formation_energy_eV_per_atom": -0.364, "structure_is_from": "the Materials Project"}], "energy_above_that_mixture_meV_per_atom": -28}, "structure": {"cell": {"a": 8.686, "c": 4.99}, "sites": [["Er", "2a", 0, 0, 0], ["Fe", "8f", 0.25, 0.25, 0.25], ["Al", "8i", 0.3409, 0, 0], ["Al", "8j", 0.2785, 0.5, 0]], "relaxed_in": "r²SCAN", "before_relaxation": {"source": "a calculated one from the Materials Project", "space_group": "I4/mmm", "cell": {"a": 8.678, "c": 4.983}, "sites": [["Er", "2a", 0, 0, 0], ["Fe", "8f", 0.25, 0.25, 0.25], ["Al", "8i", 0.341, 0, 0], ["Al", "8j", 0.2788, 0.5, 0]]}}, "notes_on_the_results": {"notes": ["The formation energy is relative to hcp Er (taken without spin, though weak 5d moments would lower it by about 20 meV per atom), ferromagnetic bcc Fe and fcc Al.", "The relaxed crystal is itself among the listed phases, one from the Materials Project, and the Materials Project or the COD lists a sample in its space group."]}, "run_times": {"relaxation_and_ground_state": ["The learned potential PET-OMat, first guess at the structure, which DFT may not use (13 atoms): 7 s on 4 vCPUs (Intel Xeon).", "Our DFT code, r²SCAN single point, 4 runs (13 atoms): from 11 s (256 k-points, light settings) to 28 s (256 k-points, spin-polarised, light settings) on 4 vCPUs, summing to 69 s.", "Our DFT code, r²SCAN single point, 10 runs (spin-polarised): from 9 s (13 atoms, 256 k-points, light settings) to 34 s (26 atoms, 128 k-points, light settings) on 16 vCPUs (AMD EPYC), summing to 3.2 min.", "Our DFT code, r²SCAN relaxation, 3 runs (spin-polarised): from 15 s (13 atoms, 180 k-points, 5 steps) to 73 s (26 atoms, 120 k-points, 6 steps) on 16 vCPUs (AMD EPYC), summing to 1.7 min.", "Our DFT code, r²SCAN single point, 4 runs (spin-polarised, light settings): from 18 s (13 atoms, 256 k-points) to 21 s (26 atoms, 128 k-points) on 16 vCPUs (AMD EPYC), summing to 80 s.", "Our DFT code, r²SCAN single point with band energies (13 atoms, 500 k-points, bands at 140 k-points, spin-polarised): 23 s on 16 vCPUs (AMD EPYC).", "Together these used 1.9 vCPU-hours."]}}